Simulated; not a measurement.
{"formula": "RbInP2Se7", "space_group": "C2", "property": "effective masses", "method": {"name": "r²SCAN+rVV10 without spin–orbit coupling or phonons, as the bare bands' conductivity masses, averaged over each edge's carriers at 300 K", "program": "The DFT code and BoltzTraP2 26.3.1", "known_error": "In our tests against HSE06 with spin–orbit coupling, r²SCAN's mean masses were 8% off for the electrons of 12 semiconductors and 13% off for the holes of nine, which were mostly too light."}, "notes": ["A carrier's mass is the harmonic mean over directions.", "The distance to the next band is the least at one k-point, among the states within 0.1 eV of the edge.", "Spin–orbit coupling on its heavy atoms can change the masses markedly.", "Coordinates of k are in the reciprocal axes of the conventional cell.", "The remaining notes are on the crystal's structure and ground state.", "The gap in r²SCAN+rVV10 is typically 20 to 30% too narrow, by our tests."], "structure": {"cell": {"a": 9.275, "b": 10.407, "c": 6.829, "beta": 101.33}, "sites": [["Rb", "2a", 0, 0, 0], ["In", "2b", 0, 0.5018, 0.5], ["P", "4c", 0.204, 0.1616, 0.5865], ["Se", "2b", 0, 0.031, 0.5], ["Se", "4c", 0.1563, 0.5347, 0.2023], ["Se", "4c", 0.1558, 0.3284, 0.7578], ["Se", "4c", 0.1998, 0.6925, 0.676]], "relaxed_in": "r²SCAN+rVV10", "starting_structure": "a calculated one from the Alexandria database"}, "values": {"electron_mass_mₑ": 0.94, "electron_masses_by_direction_mₑ": {"at 4° from [101]": 0.6, "at 13° from [10−1]": 0.96, "along b": 2.1}, "electron_density_of_states_mass_mₑ": 1.6, "effective_density_of_conduction_states_at_300_K_per_cm3": 5e+19, "conduction_bottom_at": "near k = (0.22, 0, −0.28)", "distance_to_the_next_conduction_band_eV": 0.34, "hole_mass_mₑ": 0.75, "hole_masses_by_direction_mₑ": {"at 4° from [101]": 0.5, "along b": 0.53, "at 22° from [10−1]": 9.4}, "hole_density_of_states_mass_mₑ": 1.5, "effective_density_of_valence_states_at_300_K_per_cm3": 4.5e+19, "valence_top_at": "Γ", "distance_to_the_next_valence_band_eV": 0.27}, "ground_state": {"method": "r²SCAN+rVV10", "program": "dft", "energy_above_hull_meV_per_atom": 30, "magnetic_order": "none"}, "run_times": {"this_property": ["r²SCAN+rVV10 single point with band energies, 5 runs (11 atoms, 36 k-points): from 15 s (bands at 60 k-points) to 49 s (bands at 256 k-points) on 16 vCPUs (Intel Xeon), summing to 3.2 min.", "r²SCAN+rVV10 single point with band energies, 2 runs (11 atoms, 36 k-points): 18 s (bands at 1 k-point) and 33 s (bands at 26 k-points) on 4 vCPUs (Intel Xeon).", "BoltzTraP2, band interpolation and Boltzmann transport (11 atoms, 4 bands, 589 irreducible k-points): 22 s on 4 vCPUs (Intel Xeon).", "Together these used 57 vCPU-minutes."]}}